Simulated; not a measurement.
{"formula": "AgInW2O8", "space_group": "P2/c", "property": "point defect", "of": {"defect": "In on W's site"}, "method": {"name": "r²SCAN supercell at one k-point, searched from several starting structures in PBEsol, relaxed in VASP, given its energies by single points in our DFT code, corrected for its size, and set against HSE06's band edges", "program": "VASP 6.6.1 for the supercells' structures, with our DFT code for their energies, our DFT code for the band edges and the permittivity, and pydefect 0.10.1 for the correction", "known_error": "This sort of defect wasn't checked systematically, but donors' levels deeper than 0.1 eV were 0.4 eV from measured ones on average, and anion vacancies' 0.6 eV; formation energies were 0.5 eV off for Schottky and Frenkel pairs, nearly all in halides, and a like calculation of neutral oxygen vacancies was 0.8 eV off. All those tests but the oxygen vacancies' had VASP's energies for the supercells, and not our DFT code's. The cells weren't relaxed again in our DFT code, which would usually change the energies only slightly. A capture's relaxation and emission peak are more sensitive to that."}, "notes": ["Charges from −1 to −3 were calculated, in a supercell of 96 atoms whose images lie 11.6 Å apart. There, at one mean-value k-point, away from Γ, VASP relaxed nine defect structures with PBEsol, and then, with r²SCAN, the best at each charge that the defect held. A relaxation stops, often at its first step in the second functional, once it is predicted to gain under 4 meV more in the first or 8 meV in the second, and that gain is counted. One that runs out of steps may have up to 50 meV left. The size correction (after Kumagai and Oba) uses a static permittivity of 11.0 to 17.4 by axis.", "Each charge's spin was chosen at a k-point that splits degenerate levels, and in PBEsol unless another came close there, so a higher one may be the true one. Only the nearest neighbours are listed, so longer bonds may be left out. In such a compound of W, HSE06's gap may be too wide as well as too narrow, and the levels' depths err with it. The edges' error also passes into the formation energies of charged states, and of those with a shallow or localised carrier.", "The remaining notes are on the crystal's structure and ground state.", "r²SCAN puts Cu's and Ag's filled d levels too high, so such a compound's gap is typically 0.8 to 1.5 eV too narrow, and can close."], "caution": "Some of these results are doubtful; see the notes after them.", "values": {"host_band_gap_eV": 3.52, "stable_charges": [0, -1, -2, -3], "further_charges_may_be_stable": true, "transition_levels": [{"charges": "0/-1", "above_valence_band_eV": null, "below_conduction_band_eV": null}, {"charges": "-1/-2", "above_valence_band_eV": 1.32, "below_conduction_band_eV": 2.2}, {"charges": "-2/-3", "above_valence_band_eV": 2.66, "below_conduction_band_eV": 0.86}], "formation_energy_with_fermi_level_at_valence_band_top_eV": {"0": null, "-1": 4.82, "-2": 6.14, "-3": 8.79}, "formation_energy_with_fermi_level_in_mid_gap_eV": 2.62, "growth_for_these_energies": {"favours_the_defect": "most", "chemical_potentials_from_elements_at_0_K_eV": {"In": -2.98, "W": -5.99}, "in_equilibrium_with": ["elemental Ag", "O₂ gas at 1000 K and 1 bar", "solid In₂O₃ from the Materials Project"]}, "opposite_growth": {"chemical_potentials_from_elements_at_0_K_eV": {"In": -2.76, "W": -5.51}, "in_equilibrium_with": ["elemental Ag", "solid WO₃ from the Materials Project", "solid In₂WO₆ (structure by analogy)"], "adds_to_formation_energy_eV": 0.27}, "unpaired_electrons": {"-1": 2, "-2": 1, "-3": 0}}, "structure": {"cell": {"a": 10.271, "b": 5.84, "c": 5.039, "beta": 90.84}, "sites": [["Ag", "2e", 0, 0.186, 0.25], ["In", "2f", 0.5, 0.1858, 0.25], ["W", "4g", 0.2597, 0.3223, 0.7549], ["O", "4g", 0.1476, 0.1319, 0.6197], ["O", "4g", 0.1714, 0.4051, 0.0622], ["O", "4g", 0.369, 0.3961, 0.4514], ["O", "4g", 0.3847, 0.1234, 0.8963]], "relaxed_in": "r²SCAN", "starting_structure": "a calculated one from the Materials Project"}, "ground_state": {"method": "r²SCAN", "program": "our DFT code", "energy_above_hull_meV_per_atom": 0, "magnetic_order": "none"}, "notes_on_the_results": {"notes": ["Aligned by the mean electrostatic potential, HSE06's valence-band top lies 0.81 eV below r²SCAN's, and its conduction-band bottom 0.39 eV above r²SCAN's, whose gap is 2.32 eV with the supercell's settings. These values leave out spin–orbit coupling, which narrows the ground state's gap by 0.08 eV. Unless it is said below, a deep level stays put while those edges move, so its depth changes by that edge's shift.", "The formation energies and levels are from single points in our DFT code with r²SCAN, at the same k-point, on the structures that VASP relaxed: the perfect cell's and the defect's at charges of −1, −2 and −3, and also as the trapped hole distorts it. The elements' energies are our DFT code's too, as the chemical potentials are. The structures, the spins, the orbitals that decide which states count, the band masses and the relaxation that follows a capture are VASP's. So are r²SCAN's own gap and band edges above, and the energy by which the perfect crystal traps a carrier, which therefore compares only roughly with the energies here.", "The level (0/−1) isn't given: a further hole may well be held like the one before it, but this method can't show how deeply. It isn't known whether the defect can turn positive.", "At a charge of −3, it has 6 O at 1.99 to 2.42 Å, where W had 6 O at 1.73 to 2.22 Å. At a charge of −2, with one unpaired electron and 84% of the atoms' spin on one O and two Ag, it has 6 O at 2.06 to 2.37 Å, where W had 6 O at 1.73 to 2.22 Å. At a charge of −1, with two unpaired electrons and 68% of the atoms' spin on one O and two Ag, it has 6 O at 2.07 to 2.32 Å, where W had 6 O at 1.73 to 2.22 Å.", "These numbers aren't settled, and are only for information. With the Fermi level at the valence-band top, the formation energy came out at 4.64 eV or less at a charge of 0. A bound isn't a run's energy, but that of the next charge with a weakly bound carrier added.", "O₂ is taken as no richer than at 1000 K and 1 bar, and all else is at 0 K. With the Fermi level less than 0.59 eV below the conduction-band bottom its energy is below zero, so it would form until it had pushed the Fermi level back.", "Another form of this crystal is 3 meV per atom lower, so this one may be unstable to a distortion that this supercell can't hold.", "With two or more holes, this defect may have a lower structure than the search found, since two O atoms can then bond, and not every pair was tried. So the values that this is likeliest to change aren't given, and the others are for the structures that were found."]}, "run_times": {"this_property": ["Our DFT code, r²SCAN single point (24 atoms, 36 k-points): 15 s on 4 vCPUs (AMD EPYC).", "Our DFT code, HSE06 single point with band energies (24 atoms, 36 k-points, bands at 6 k-points): 3.8 min on 16 vCPUs (AMD EPYC).", "Our DFT code, r²SCAN single point with band energies (24 atoms, 64 k-points, bands at 4 k-points): 21 s on 4 vCPUs (AMD EPYC).", "Our DFT code, r²SCAN DFPT Γ-point phonons, permittivity and Born charges with their ground state (24 atoms, 48 k-points, further k-points of its own for the field's response): 87 s on 16 vCPUs (AMD EPYC).", "pydefect, finite-size charge corrections, 22 runs: 2 to 6 s each on 4 vCPUs, summing to 71 s.", "Our DFT code, r²SCAN single point, 5 runs (96 atoms, 1 k-point): from 24 s (charged cell) to 4.5 min (spin-polarised, charged cell) on 4 vCPUs (Intel Xeon), summing to 9.2 min.", "Our DFT code, r²SCAN single point with band energies (24 atoms, 64 k-points, bands at 14 k-points): 38 s on 4 vCPUs (Intel Xeon).", "Its runs, timed or not, include those on the perfect crystal, and any on an element, but not those behind its hull of competing phases."]}}